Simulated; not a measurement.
{"formula": "Ag5GeTe6", "space_group": "C2/m", "property": "relaxed structure and formation energy", "method": {"name": "r²SCAN+rVV10", "program": "dft"}, "notes": ["A learned potential took the relaxation's first steps, and DFT finished it. No distortion of lower symmetry was looked for, except any that an order of spins or orbitals brings, so the crystal may be unstable against one.", "The values with spin–orbit coupling rest on a further run, with no atom moved. All the others leave it out.", "The hull is built from a list of measured and predicted phases of these elements, in the same method. Most of those were relaxed by a learned potential and then loosely by DFT, which in a few left the potential's cell as it was.", "In our tests the cohesive energies of 22 transition metals missed by 0.4 eV per atom on average, and a compound carries its elements' errors in proportion.", "The states at the Fermi level are averaged over about 0.1 eV.", "A label such as Ag1 counts that element's sites, in the structure's order.", "The formation energy is relative to fcc Ag, diamond Ge and trigonal Te.", "Our list of phases has no other structure of this formula, so none was compared."], "structure": {"cell": {"a": 7.144, "b": 12.307, "c": 7.114, "beta": 110.17}, "sites": [["Ag", "2a", 0, 0, 0], ["Ag", "4g", 0, 0.3402, 0], ["Ag", "4h", 0, 0.1707, 0.5], ["Ge", "2d", 0, 0.5, 0.5], ["Te", "4i", 0.2397, 0, 0.7317], ["Te", "8j", 0.2379, 0.3352, 0.7574]], "relaxed_in": "r²SCAN+rVV10", "before_relaxation": {"source": "a calculated one from the Alexandria database", "space_group": "C2/m", "cell": {"a": 7.268, "b": 12.425, "c": 7.217, "beta": 110.45}, "sites": [["Ag", "2a", 0, 0, 0], ["Ag", "4g", 0, 0.3409, 0], ["Ag", "4h", 0, 0.1727, 0.5], ["Ge", "2d", 0, 0.5, 0.5], ["Te", "4i", 0.2302, 0, 0.7254], ["Te", "8j", 0.2304, 0.3352, 0.7609]]}}, "values": {"formation_energy_eV_per_atom": -0.032, "energy_above_hull_meV_per_atom": 32, "cohesive_energy_eV_per_atom": 2.94, "band_gap_eV": 0.0, "states_at_fermi_level_per_eV_per_atom": 0.49, "unenhanced_sommerfeld_coefficient_mJ_per_K2_per_mol_of_atoms": 1.17, "density_g_per_cm3": 7.79, "volume_Å3_per_atom": 24.46, "magnetic_order": "none", "formation_energy_with_spin_orbit_eV_per_atom": -0.033, "band_gap_with_spin_orbit_eV": 0.0, "states_at_fermi_level_with_spin_orbit_per_eV_per_atom": 0.51, "dimensions_of_bonding": 3, "is_polar": false, "nearest_neighbours_Å": {"Ag–Te": 2.81, "Ge–Te": 2.87}, "neighbours": {"Ag1": "6 Te (4 at 2.89 and 2 at 2.97 Å) [AgTe₆ octahedron]", "Ag2": "6 Te (2 at 2.81, 2 at 2.92 and 2 at 2.99 Å) [AgTe₆ octahedron, angles 87 to 95°]", "Ag3": "6 Te (2 at 2.85, 2 at 2.86 and 2 at 3.04 Å) [AgTe₆ octahedron, angles 85 to 93°]", "Ge": "6 Te (4 at 2.87 and 2 at 2.88 Å) [GeTe₆ octahedron]", "Te1": "5 Ag (2 at 2.85, 2 at 2.92 and 1 at 2.97 Å) and 1 Ge at 2.88 Å", "Te2": "5 Ag at 2.81 to 3.04 Å and 1 Ge at 2.87 Å"}, "shortest_distances_of_other_pairs_Å": {"Ag–Ag": 3.93}, "lowest_mixture_of_other_formulas": [{"formula": "Ag8GeTe6", "space_group": "Pna2_1", "share_of_atoms": 0.781, "formation_energy_eV_per_atom": -0.076, "structure_is_by_analogy": true}, {"formula": "Te", "share_of_atoms": 0.156}, {"formula": "GeTe", "space_group": "R-3m", "share_of_atoms": 0.062, "formation_energy_eV_per_atom": -0.069, "structure_is_from": "Alexandria"}], "energy_above_that_mixture_meV_per_atom": 32}, "notes_on_the_results": {"notes": ["Through their 6 Te, Ag1 and Ag2 each share edges with 10 Ag and 2 Ge, and corners with 4 Ag (Ag–Te–Ag 175 to 179°) and 2 Ge. Through its 6 Te, Ag3 shares edges with 9 Ag and 3 Ge, and corners with 6 Ag (Ag–Te–Ag 175 to 179°). Through its 6 Te, Ge shares edges with 12 Ag, and corners with 6 Ag.", "No lower state came from starting with parallel spins."], "on_the_method": {"known_error": "On compounds with a large volume per atom in our tests, it missed measured formation enthalpies by 0.06 eV per atom and volumes by 1.7% on average. Its competing phases and elements may have used any of our builds. Put on one zero, their energies agreed within 0.13 meV per atom in nine of ten, but about one magnetic run in fifty ended in another state."}}, "run_times": {"relaxation_and_ground_state": ["The learned potential PET-MAD, first guess at the structure, which DFT may not use (12 atoms): 17 s on 4 vCPUs (Intel Xeon).", "r²SCAN+rVV10 single point (12 atoms, 36 k-points, spin-polarised): 28 s on 4 vCPUs (Intel Xeon).", "r²SCAN+rVV10 single point, 4 runs (12 atoms): from 10 s (5×5×5 k-mesh, light settings) to 33 s (288 k-points) on 16 vCPUs (Intel Xeon), summing to 80 s.", "r²SCAN+rVV10 relaxation (12 atoms, 135 k-points, 7 steps): 24 s on 16 vCPUs (Intel Xeon).", "r²SCAN+rVV10 single point with band energies (12 atoms, 180 k-points, bands at 241 k-points): 31 s on 16 vCPUs (Intel Xeon).", "r²SCAN+rVV10 single point with density of states (12 atoms, 4×4×4 k-mesh, 8×8×8 k-mesh for the density of states): 17 s on 16 vCPUs (Intel Xeon).", "r²SCAN+rVV10+SOC single point with density of states (12 atoms, 4×4×4 k-mesh, 8×8×8 k-mesh for the density of states): 1.9 min on 16 vCPUs (Intel Xeon).", "Together these used 74 vCPU-minutes."]}}